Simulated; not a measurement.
{"formula": "YInO3", "space_group": "P6_3cm", "property": "orbital make-up of the electronic states", "method": {"name": "r²SCAN, with Löwdin's projections of the states", "program": "our DFT code", "known_error": "In our tests on 61 crystals, our DFT code and VASP agreed within 0.05 eV on a centre and 1 point on a share nine times in ten, but another choice of orbitals often changes a share by 10 to 60% of itself, and typically moves a centre by 0.1 eV, or by 0.3 for an early metal's d and 0.7 for a metal's p."}, "notes": ["Our DFT code projects the states on free atoms' orbitals, made orthogonal by Löwdin's method, and our own script averages over energy, so counts and shares are approximate.", "A shell's centre is the mean energy of the middle 80% of its filled states, over all its element's atoms, and its marks are the means around their 10% and 90% points. Its count includes its share of the bonds, so a formally empty shell has one too.", "What a shell has below the lowest energy that is counted, as in the 2s bands of N, O and F, is left out, so its count can be short.", "Energies are from the valence-band top, and states are counted down to −12 eV, or −17 for In 5s. A shell may have gaps between its marks, so its centre is a mean and needn't be a level. Weight in a distant band can pull a mark far out, and the centre too.", "The shares of the highest filled and the lowest empty state are means over any states that are degenerate with them. Those within 0.3 eV can differ, since a flatter band nearby can outweigh that state.", "The rest of the states lies in shells that aren't named, such as most elements' outer s, or in no orbital, as between the atoms. At the lowest empty state it is so large that the named shells are a poor description. Most metals' empty p shells aren't projected on, so their neighbours' counts and shares take in part of that weight.", "The d shell of Y is wide enough to take in part of the neighbours' states, so its weight in the filled states can be too high.", "These states are calculated without spin–orbit coupling, which would split In 5p.", "The remaining notes are on the crystal's structure and ground state.", "The gap in r²SCAN is typically 20 to 30% too narrow, by our tests."], "caution": "The crystal's structure or ground state is in some doubt; see the notes after the results.", "structure": {"cell": {"a": 6.288, "c": 12.27}, "sites": [["Y", "2a", 0, 0, 0], ["Y", "4b", "1/3", "2/3", 0.0357], ["In", "6c", 0.3334, 0, 0.2703], ["O", "2a", 0, 0, 0.3023], ["O", "4b", "1/3", "2/3", 0.2422], ["O", "6c", 0.3059, 0, 0.0991], ["O", "6c", 0.3623, 0, 0.4397]], "relaxed_in": "r²SCAN", "starting_structure": "a measured one from the Crystallography Open Database"}, "values": {"filled_shells": {"Y 4d": {"electrons_per_atom": 1.1, "centre_eV": -2.02, "lower_mark_eV": -3.8, "upper_mark_eV": -0.8}, "In 5s": {"electrons_per_atom": 0.6, "centre_eV": -4.66, "lower_mark_eV": -9.4, "upper_mark_eV": -2.7}, "In 5p": {"electrons_per_atom": 0.7, "centre_eV": -2.82, "lower_mark_eV": -4.3, "upper_mark_eV": -1.2}, "O 2p": {"electrons_per_atom": 5.0, "centre_eV": -1.66, "lower_mark_eV": -3.8, "upper_mark_eV": -0.3}}, "shares_within_0.3_eV_of_the_valence_band_top_percent": {"O 2p": 94, "Y 4d": 1, "the rest": 4}, "shares_within_0.3_eV_of_the_conduction_band_bottom_percent": {"In 5s": 39, "O 2p": 21, "In 5p": 2, "the rest": 37}, "shares_of_the_highest_filled_state_percent": {"O 2p": 95, "Y 4d": 1, "the rest": 4}, "shares_of_the_lowest_empty_state_percent": {"In 5s": 41, "O 2p": 18, "the rest": 41}}, "ground_state": {"method": "r²SCAN", "program": "our DFT code", "energy_above_hull_meV_per_atom": 4, "magnetic_order": "none"}, "notes_on_the_results": {"notes": ["The remaining notes are on the crystal's structure and ground state.", "Learned potentials relaxed some other structures of this formula and put them higher, and DFT didn't calculate them, so one may still be lower."]}, "run_times": {"this_property": ["Our DFT code, r²SCAN single point with density of states (30 atoms, 75 k-points, 500-point k-mesh for the density of states): 60 s on 16 vCPUs (AMD EPYC)."]}}